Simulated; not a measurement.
{"formula": "CsRb2AsF6", "space_group": "P2_1/c", "property": "effective masses", "method": {"name": "r²SCAN without spin–orbit coupling or phonons, as the bare bands' conductivity masses, averaged over each edge's carriers at 300 K", "program": "The DFT code and BoltzTraP2 26.3.1", "known_error": "We have no test on bands as narrow as its holes', whose masses depend strongly on the functional, and whose real carriers often hop as small polarons, while in our tests the electrons' masses of 12 semiconductors were 8% off HSE06's."}, "notes": ["A carrier's mass is the harmonic mean over directions.", "The distance to the next band is the least at one k-point, among the states within 0.1 eV of the edge.", "Coordinates of k are in the reciprocal axes of the conventional cell.", "The remaining notes are on the crystal's structure and ground state.", "The gap of a halide in r²SCAN is typically 25 to 35% too narrow, by our tests."], "caution": "Some of these results are doubtful; see the notes after them.", "structure": {"cell": {"a": 6.501, "b": 6.956, "c": 11.186, "beta": 124.28}, "sites": [["Cs", "2a", 0, 0, 0], ["Rb", "4e", 0.2234, 0.0479, 0.7396], ["As", "2d", 0.5, 0, 0.5], ["F", "4e", 0.2035, 0.1589, 0.4647], ["F", "4e", 0.2657, 0.7378, 0.9141], ["F", "4e", 0.4116, 0.0775, 0.2983]], "relaxed_in": "r²SCAN", "starting_structure": "a calculated one from the Alexandria database"}, "values": {"electron_mass_mₑ": 2.5, "electron_masses_by_direction_mₑ": {"along b": 1.7, "at 8° from a": 2.0, "at 8° from the normal to the ab plane": 7.2}, "electron_density_of_states_mass_mₑ": 6.8, "effective_density_of_conduction_states_at_300_K_per_cm3": 4.4e+20, "conduction_bottom_at": "near k = (0.02, 0.34, 0.06)", "distance_to_the_next_conduction_band_eV": 0.0, "hole_mass_mₑ": 4.9, "hole_masses_by_direction_mₑ": {"along b": 3.7, "at 8° from a": 4.8, "at 8° from the normal to the ab plane": 7.3}, "hole_density_of_states_mass_mₑ": 8.1, "effective_density_of_valence_states_at_300_K_per_cm3": 5.8e+20, "valence_top_at": "zone-boundary point k = (0.5, 0, 0)", "distance_to_the_next_valence_band_eV": 0.0}, "ground_state": {"method": "r²SCAN", "program": "dft", "energy_above_hull_meV_per_atom": 89, "magnetic_order": "none"}, "notes_on_the_results": {"notes": ["The conduction band comes within 0.02 eV of its bottom at the zone-boundary point k = (0, 0.5, 0.5) too.", "The valence band comes within 0.02 eV of its top at the zone-boundary point k = (0, 0.5, 0.5) too.", "HSE06 puts the conduction bottom near k = (0, 0.33, 0), so the electrons' masses may differ from these."]}, "run_times": {"this_property": ["r²SCAN single point with band energies, 6 runs (20 atoms, 24 k-points): from 11 s (bands at 44 k-points) to 71 s (bands at 265 k-points) on 16 vCPUs (Intel Xeon), summing to 3.9 min.", "r²SCAN single point with band energies (20 atoms, 24 k-points, bands at 1 k-point): 20 s on 4 vCPUs (Intel Xeon).", "BoltzTraP2, band interpolation and Boltzmann transport (20 atoms, 6 bands, 756 irreducible k-points): 44 s on 4 vCPUs (AMD EPYC).", "Together these used 67 vCPU-minutes."]}}